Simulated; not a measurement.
{"formula": "BaNiGe", "space_group": "Pnma", "property": "electron–phonon coupling and superconductivity", "method": {"name": "Harmonic phonons and their coupling to the electrons by linear response in r²SCAN, without spin–orbit coupling, and then the isotropic Eliashberg equations, with an assumed μ* of 0.13, the conventional value (arXiv:cond-mat/9604124), which we take at the phonons' root mean square energy", "program": "dft", "known_error": "In our tests on 39 superconductors it gave 0.3 to 5.5 times the measured transition temperature, and typically 1.3 times, on 20 its λ was typically 1.5 times the value inferred from experiment, and a few metals that hardly superconduct, or don't, got transitions of up to 12 K."}, "notes": ["The mesh of phonons stands for a supercell 12 Å wide. The electrons' smearing of 0.4 eV, with which the phonons were calculated, can hide a weak charge-density wave. For the sums over the Fermi surface, the phonons and their coupling were interpolated onto a much denser mesh.", "In our test, V and two compounds of Ni got three to five times their measured transitions, and other crystals that are rich in V, Cr or Ni may too.", "Our own script gets the gap at 0 K, which is Δ and not 2Δ, from the isotropic transition by Mitrović's fit, the coherence length from that gap, and the penetration depth from λ and the plasma energy, as means over directions for a crystal without defects."], "caution": "Some of these results are doubtful; see the notes after them.", "values": {"electron_phonon_coupling_lambda": 0.52, "lambda_by_the_element_that_moves": {"Ba": 0.23, "Ni": 0.14, "Ge": 0.15}, "three_lowest_branches_share_of_lambda_percent": 11, "most_strongly_coupled_share_of_the_zone_that_gives_half_of_lambda_percent": 38, "superconducting_temperature_K": 1.0, "superconducting_temperature_at_other_mu_star_K": {"0.10": 1.7, "0.16": 0.55}, "superconducting_temperature_anisotropic_K": 1.5, "superconducting_temperature_by_mcmillans_formula_K": 1.1, "superconducting_temperature_by_allen_and_dynes_formula_K": 1.2, "superconducting_gap_meV": 0.15, "gap_spread_percent": 100, "london_penetration_depth_nm": 130, "coherence_length_nm": 190, "sommerfeld_coefficient_with_phonon_enhancement_mJ_per_K2_per_mol_of_formula_units": 8.1, "states_of_both_spins_at_fermi_level_per_eV_per_atom": 0.75, "plasma_energy_eV": 1.9, "root_mean_square_fermi_speed_1e6_m_per_s": 0.21, "coupling_weighted_logarithmic_mean_phonon_energy_meV": 11, "coupling_weighted_root_mean_square_phonon_energy_meV": 14, "lambda_times_mean_square_phonon_energy_meV2": 100, "phonon_energy_below_which_half_of_lambda_lies_meV": 11, "highest_phonon_energy_meV": 39}, "structure": {"cell": {"a": 6.014, "b": 4.175, "c": 12.05}, "sites": [["Ba", "4c", 0.1184, 0.25, 0.1484], ["Ni", "4c", 0.0944, 0.25, 0.4594], ["Ge", "4c", 0.3716, 0.25, 0.8811]], "relaxed_in": "r²SCAN", "starting_structure": "a measured one from the Crystallography Open Database"}, "ground_state": {"method": "r²SCAN", "program": "dft", "energy_above_hull_meV_per_atom": 0, "magnetic_order": "none"}, "notes_on_the_results": {"notes": ["The density of states is averaged over much less than 0.1 eV, and a mean over that range differs from it.", "The anisotropic transition temperature is from equations that let the gap vary over the Fermi surface, and follow the density of states away from the Fermi level. At a quarter of that temperature, the middle 90% of the states at the Fermi level have gaps of 0.08 to 0.28 meV, a spread of 100% of their mean.", "With an eighth of the points on the mesh for the Fermi surface, λ comes out within 1%, and the transition within 0.1 K. The full mesh's density of states is within 3% of the converged one. The phonons' own mesh wasn't refined. At q = (0, 0, 0.5), q = (0, 0.5, 0), q = (0, 0.5, 0.5), q = (0.5, 0, 0.5), q = (0.5, 0.5, 0) and q = (0.5, 0.5, 0.5) in the reciprocal axes of the cell that is given, where a distortion would double the primitive cell, the phonons are merely interpolated, so an instability there could be missed.", "The Fermi level lies on a narrow peak, where the density of states is 28% above its mean over about 0.2 eV either way. The smeared phonons don't feel that peak, and scattering would wash it out, so λ may be too high. Spin fluctuations are left out, and if they are strong here they would lower the transition, or remove it."]}, "run_times": {"this_property": ["r²SCAN single point (12 atoms, 32 k-points): 10 s on 4 vCPUs (AMD EPYC).", "r²SCAN single point (12 atoms, 288 k-points): 12 s on 16 vCPUs (AMD EPYC).", "r²SCAN relaxation (12 atoms, 150 k-points, 3 steps): 12 s on 16 vCPUs (AMD EPYC).", "r²SCAN DFPT electron–phonon coupling with its ground state, Boltzmann resistivity and Eliashberg equations (12 atoms, 162 k-points, 6-point q-mesh, 3,072-point fine k- and q-mesh): 30 min on 60 vCPUs (Intel Xeon).", "Together these used 30 vCPU-hours."]}}